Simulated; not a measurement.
{"formula": "Cs3Ag2ZnF9", "space_group": "P4/mmm", "property": "Bader charges", "method": {"name": "r²SCAN, with Bader's analysis of the density", "program": "our DFT code", "known_error": "In our tests on over 100 crystals, our DFT code's and VASP's mean charges of an element differed by 0.01 e in the median, and by about 0.3 e at most, in perchlorates, where our DFT code's match a calculation with all the electrons."}, "notes": ["Sites are numbered by element in the order of the structure's list, and are given only where an element's atoms differ by 0.05 e or more.", "A Bader charge is not an oxidation state: in a salt it's usually smaller, and in an alloy it also counts how the atoms share the space.", "Our own script averages the atoms' charges, and gives any maximum of the density on a bond between two like atoms of a non-metal or metalloid to those atoms.", "Electrons between the atoms, as in an electride, count as an atom's unless the density has a maximum there."], "caution": "The crystal's structure or ground state is in some doubt; see the notes after the results.", "values": {"mean_charges_e": {"Cs": 0.92, "Ag": 1.21, "Zn": 1.51, "F": -0.74}, "charges_of_unlike_sites_e": {"F1": -0.73, "F2": -0.81, "F3": -0.78, "F4": -0.69}, "mean_basin_volumes_Å3": {"Cs": 29.7, "Ag": 14.5, "Zn": 9.1, "F": 13.5}}, "structure": {"cell": {"a": 4.329, "c": 13.267}, "sites": [["Cs", "1a", 0, 0, 0], ["Cs", "2g", 0, 0, 0.3404], ["Ag", "2h", 0.5, 0.5, 0.1719], ["Zn", "1d", 0.5, 0.5, 0.5], ["F", "1c", 0.5, 0.5, 0], ["F", "2e", 0, 0.5, 0.5], ["F", "2h", 0.5, 0.5, 0.3516], ["F", "4i", 0, 0.5, 0.1697]], "relaxed_in": "r²SCAN", "starting_structure": "a calculated one, made by putting other elements into a structure from the Materials Project or the Crystallography Open Database and relaxing it with the learned potential PET-OMat"}, "ground_state": {"method": "r²SCAN", "program": "our DFT code", "energy_above_hull_meV_per_atom": 23, "magnetic_order": "none"}, "notes_on_the_results": {"notes": ["The remaining notes are on the crystal's structure and ground state.", "The ground state's Fermi level lies about 0.9 eV below a gap of about 3.3 eV, with 2 holes between them for every 15 atoms.", "By the formula's charges, there are holes on its Ag or its anions, which r²SCAN may spread too far. So the real crystal may have moments or a gap, as most other salts with such holes do in our calculations."]}, "run_times": {"this_property": ["Our DFT code, r²SCAN single point with Bader charges (15 atoms, 384 k-points, spin-polarised): 1.7 min on 16 vCPUs (Intel Xeon)."]}}